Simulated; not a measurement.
{"formula": "MnVO4", "space_group": "Cmcm", "property": "electric field gradients and quadrupole couplings", "method": {"name": "r²SCAN+U (U = 1.7 eV on Mn and 1 eV on V)", "program": "dft", "known_error": "In our tests on 74 crystals, none a known magnet or with a U, 83 quadrupole couplings lay typically 10% from the measured ones, but small ones can be far off, and in four salts with nearly degenerate d orbitals Fe's Mössbauer splittings were mostly 1.6 to 3 times too large."}, "notes": ["The gradients are for atoms at rest. Vzz is the tensor's principal value of largest size. A coupling is the size of eQVzz/h, for the isotope's tabulated quadrupole moment Q (Stone, IAEA, INDC(NDS)-0833, 2021). A site's number counts its element's sites in the structure's order.", "The gradients are those of the magnetic state, whose order, uneven filling of the orbitals or slight distortion can give a site a gradient or an asymmetry that the structure's symmetry forbids. Where it makes a site's atoms differ, the largest is given. An NQR line leaves out the hyperfine field of that order, which would split it.", "The remaining notes are on the crystal's structure and ground state.", "In our tests on oxides, the gap in r²SCAN with a U missed measured ones by 0.5 eV on average, and was about as often too wide as too narrow.", "r²SCAN+U can choose the wrong magnetic order, or give one to a crystal that really has none."], "caution": "The crystal's structure or ground state is in some doubt; see the notes after the results.", "structure": {"cell": {"a": 5.591, "b": 8.122, "c": 6.339}, "sites": [["Mn", "4a", 0, 0, 0], ["V", "4c", 0, 0.3521, 0.25], ["O", "8f", 0, 0.2286, 0.0365], ["O", "8g", 0.2425, 0.9739, 0.25]], "relaxed_in": "r²SCAN+U (U = 1.7 eV on Mn and 1 eV on V)", "starting_structure": "a calculated one from the Materials Project"}, "values": {"sites": {"Mn": {"Vzz_1e21_V_per_m2": 4.39, "asymmetry": 0.01, "isotope": "55Mn", "quadrupole_coupling_size_MHz": 35.1, "highest_NQR_line_MHz": 10.5}, "V": {"Vzz_1e21_V_per_m2": 3.25, "asymmetry": 0.33, "Vzz_axis": "along c", "isotope": "51V", "quadrupole_coupling_size_MHz": 4.09, "highest_NQR_line_MHz": 0.867}, "O1": {"Vzz_1e21_V_per_m2": 5.18, "asymmetry": 0.34, "isotope": "17O", "quadrupole_coupling_size_MHz": 3.2, "highest_NQR_line_MHz": 0.94}, "O2": {"Vzz_1e21_V_per_m2": -5.04, "asymmetry": 0.26, "isotope": "17O", "quadrupole_coupling_size_MHz": 3.12, "highest_NQR_line_MHz": 0.923}}}, "ground_state": {"method": "r²SCAN+U", "program": "dft", "energy_above_hull_meV_per_atom": 19, "magnetic_order": "antiferromagnetic"}, "notes_on_the_results": {"notes": ["By Löwdin's projections, V's d orbitals hold 3.21 electrons, and dxy + dx²−y² − (dxz + dyz)/2 − dz² is +0.07, with z along the axis of Vzz. These counts move charge from anions to cations, so they compare only between sites with like neighbours, and to about 0.03 electron. A positive imbalance makes Vzz more positive, but uneven p orbitals, which aren't counted, often outweigh it.", "The remaining notes are on the crystal's structure and ground state.", "Another structure of this formula, one from the Materials Project in space group Imma, lies 13 meV per atom below the crystal.", "The electrons with a U may settle in several states, and this is the lowest that a search found in this cell."]}, "run_times": {"this_property": ["r²SCAN+U single point with electric field gradients (24 atoms, 144 k-points, spin-polarised): 34 s on 16 vCPUs (AMD EPYC).", "r²SCAN+U single point (24 atoms, 144 k-points, spin-polarised): 36 s on 16 vCPUs (AMD EPYC).", "Together these used 19 vCPU-minutes."]}}